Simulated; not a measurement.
{"formula": "C7H3NO6U", "space_group": "P2_1/c", "property": "effective masses", "method": {"name": "r²SCAN+rVV10 without spin–orbit coupling or phonons, as the bare bands' conductivity masses, averaged over each edge's carriers at 300 K", "program": "The DFT code and BoltzTraP2 26.3.1"}, "notes": ["A carrier's mass is the harmonic mean over directions.", "The distance to the next band is the least at one k-point, among the states within 0.1 eV of the edge.", "A density-of-states mass gives the effective density of states at 300 K, and can lie under the conductivity mass where a band isn't parabolic.", "Values are capped at 50 mₑ. A heavier mass is only rough, and the interpolation's noise can make it far too light.", "In reality an actinide's 5f bands are much changed by spin–orbit coupling and by correlation, which are left out, so the figures for any edge that is made of them are only a rough guide.", "Coordinates of k are in the reciprocal axes of the conventional cell.", "The remaining notes are on the crystal's structure and ground state.", "Where empty 5f levels set the gap, that in r²SCAN+rVV10 can be far narrower than a hybrid functional's, and we haven't tested it against measurement.", "With spin–orbit coupling a gap in r²SCAN+rVV10 is usually too narrow, so it needn't be nearer the real one than the gap without."], "caution": "Some of these results are doubtful; see the notes after them.", "structure": {"cell": {"a": 6.387, "b": 15.485, "c": 10.752, "beta": 119.49}, "sites": [["U", "4e", 0.0907, 0.1641, 0.039], ["C", "4e", 0.0264, 0.537, 0.865], ["C", "4e", 0.0542, 0.6211, 0.9144], ["C", "4e", 0.2021, 0.0076, 0.7296], ["C", "4e", 0.3495, 0.1503, 0.7334], ["C", "4e", 0.3584, 0.5264, 0.6316], ["C", "4e", 0.3963, 0.0642, 0.7792], ["C", "4e", 0.4767, 0.7242, 0.7028], ["O", "4e", 0.0382, 0.125, 0.1761], ["O", "4e", 0.1484, 0.2066, 0.9058], ["O", "4e", 0.1789, 0.5639, 0.6264], ["O", "4e", 0.3033, 0.7184, 0.5776], ["O", "4e", 0.3474, 0.0456, 0.0741], ["O", "4e", 0.4735, 0.2082, 0.2234], ["N", "4e", 0.1299, 0.1765, 0.6336], ["H", "4e", 0.1801, 0.4944, 0.9023], ["H", "4e", 0.2268, 0.6461, 0.9943], ["H", "4e", 0.2332, 0.5588, 0.2656]], "relaxed_in": "r²SCAN+rVV10", "starting_structure": "a measured one from the Crystallography Open Database"}, "values": {"electron_mass_mₑ": "over 50", "electron_masses_by_direction_mₑ": {"at 22° from the normal to the bc plane": "over 50", "along b": "over 50", "along [10−1]": "over 50"}, "electron_mass_within_layers_mₑ": "over 50", "electron_density_of_states_mass_mₑ": 29, "effective_density_of_conduction_states_at_300_K_per_cm3": 4e+21, "conduction_bottom_at": "zone-boundary point k = (0.5, 0, 0)", "distance_to_the_next_conduction_band_eV": 0.0, "hole_mass_mₑ": 5.2, "hole_masses_by_direction_mₑ": {"at 9° from the normal to the bc plane": 3.1, "along b": 7.2, "at 9° from c": 9.0}, "hole_mass_within_layers_mₑ": 4.4, "hole_density_of_states_mass_mₑ": 4.7, "effective_density_of_valence_states_at_300_K_per_cm3": 2.6e+20, "valence_top_at": "Γ", "distance_to_the_next_valence_band_eV": 0.0}, "ground_state": {"method": "r²SCAN+rVV10", "program": "dft", "energy_above_hull_meV_per_atom": 199, "magnetic_order": "none"}, "notes_on_the_results": {"notes": ["Electrons, whose edge lies at the zone-boundary point k = (0.5, 0, 0): 99 mₑ at 22° from the normal to the bc plane, 110 along b and 950 along [10−1], with a harmonic mean of 150. Within the layers the mass runs from 99 mₑ at 22° from the normal to the bc plane to 110 along b, with a harmonic mean of 110. Their density-of-states mass, with all bands and valleys, is 29.2 mₑ. At the edge's own wavevector, the next band lies 0.03 eV higher. Among the states within 0.1 eV of the edge, that vertical distance falls to zero.", "With spin–orbit coupling the conduction bottom is at Γ, so the electrons' masses may differ from these.", "A check of the slopes at some points suggests that the interpolation makes the electrons about 9% too heavy.", "The remaining notes are on the crystal's structure and ground state.", "The ground state's band edges weren't searched for again with spin–orbit coupling, so its gap with that may be too wide."], "on_the_method": {"known_error": "We have no test on bands as narrow as its electrons' and holes', whose masses depend strongly on the functional, and whose real carriers often hop as small polarons."}}, "run_times": {"this_property": ["r²SCAN+rVV10 single point with band energies, 5 runs (72 atoms, 12 k-points): from 28 s (bands at 24 k-points) to 3.0 min (bands at 320 k-points) on 16 vCPUs (Intel Xeon), summing to 8.8 min.", "BoltzTraP2, band interpolation and Boltzmann transport (72 atoms, 24 bands, 200 irreducible k-points): 4 s on 4 vCPUs (AMD EPYC).", "Together these used 2.4 vCPU-hours."]}}